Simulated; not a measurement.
{"formula": "PN2H", "space_group": "P2_12_12_1", "property": "large polarons", "method": {"name": "r²SCAN, by Fröhlich's model and Feynman's solution of it, from the band masses, the Born charges and the vibrations at Γ", "program": "dft", "known_error": "In our tests on six simple semiconductors and halides, the electrons' coupling lay within 20% of the value that follows from measurements in five (listed by Devreese, arXiv:cond-mat/0004497) and was half of it in CuCl (whose measured phonon we took from memory), and holes, edges of d or f bands and compounds of Pb, Bi or Po weren't tested."}, "notes": ["Masses are in electron masses, at the polar phonons' energy from each band edge, and α is the Fröhlich coupling. The model leaves out short-range forces, which can trap a carrier whatever its α.", "The remaining notes are on the crystal's structure and ground state.", "The gap in r²SCAN is typically 20 to 30% too narrow, by our tests."], "structure": {"cell": {"a": 4.682, "b": 4.697, "c": 7.045}, "sites": [["P", "4a", 0.0191, 0.2395, 0.3849], ["N", "4a", 0.1473, 0.4827, 0.2359], ["N", "4a", 0.2134, 0.8986, 0.9894], ["H", "4a", 0.1467, 0.5492, 0.6944]], "relaxed_in": "r²SCAN", "starting_structure": "a calculated one from the Materials Project"}, "values": {"electron_frohlich_coupling": 1.61, "electron_polaron_binding_meV": 179, "electron_polaron_mass_m_e": 1.6, "hole_frohlich_coupling": 1.8, "hole_polaron_binding_meV": 199, "hole_polaron_mass_m_e": 2.2, "mean_longitudinal_polar_phonon_meV": 108}, "ground_state": {"method": "r²SCAN", "program": "dft", "energy_above_hull_meV_per_atom": 0, "magnetic_order": "none"}, "notes_on_the_results": {"notes": ["ε∞ is 3.53 and ε₀ is 6.43, and 1/ε∞ − 1/ε₀, as a mean over directions, is 0.127. The longitudinal polar modes that screen most lie between 63 and 172 meV.", "Electrons, at Γ: the conductivity mass is 1.1, and α uses ⟨√m⟩² = 1.2. Summed over the polar modes, α is 1.61, and with a mean phonon of 108 meV the length √(ħ/2mω) is 5.4 Å. That is only a few atomic spacings, so the model's values are rough. The polaron is bound by 179 meV, and its mass is 1.6. With the band's anisotropy, the coupling adds to the polaron's mass, to first order, as α = 1.86 would in a round band. By direction and band, the masses run from about 0.76 to 5.0 or more, so one mass stands for them only roughly.", "Holes, at Γ: the conductivity mass is 1.5, and α uses ⟨√m⟩² = 1.5. Summed over the polar modes, α is 1.80, and with a mean phonon of 108 meV the length √(ħ/2mω) is 4.9 Å. That is only a few atomic spacings, so the model's values are rough. The polaron is bound by 199 meV, and its mass is 2.2.", "Each band within 0.12 eV of an edge is calculated out to 0.4 Å⁻¹ from it, and interpolated smoothly between the calculated directions. The conductivity mass is from the carriers' mean squared speed in those bands, by Boltzmann's weights. Their kT is set to two fifths of the phonons' energy, so that a parabolic band's current would be carried at that energy.", "For the coupling and the range of masses, a band is taken as a parabola in each direction, which understates α and the polaron's mass where it flattens further out. Where it doesn't reach the phonons' energy, the parabola is fitted where it comes nearest to that, and is rough. In the coupling, a split-off band counts by its Boltzmann factor at 300 K, or is left out if it's over 0.04 eV away and flat in some direction. A polaron's mass is the conductivity mass times the factor that Feynman's whole solution gives for the ellipsoid that best fits its band."]}, "run_times": {"this_property": ["r²SCAN DFPT Γ-point phonons, permittivity and Born charges with their ground state (16 atoms, 72 k-points, further k-points of its own for the field's response): 18 s on 16 vCPUs (AMD EPYC).", "r²SCAN single point with band energies, 3 runs (16 atoms, 72 k-points): from 5 s to 12 s (both of those: bands at 6 k-points) on 4 vCPUs, summing to 26 s.", "Together these used 6.5 vCPU-minutes."]}}